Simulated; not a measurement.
{"formula": "Sc5As2Se", "space_group": "Pnma", "property": "plasma frequency and Fermi velocity", "method": {"name": "r²SCAN", "program": "The DFT code and BoltzTraP2 26.3.1", "known_error": "In our tests on 28 metals, its plasma frequencies missed the measured ones by 13% in the median and were mostly too high, most of all in the magnets Fe and FeSn, at 1.7 and 2.6 times the measured."}, "notes": ["BoltzTraP2 interpolated the bands from 160 irreducible k-points. The sums over the Fermi surface are at 300 K, without spin–orbit coupling. The plasma frequency is Drude's, unscreened. All electrons are taken to have one mean free path λ, which isn't calculated. Correlations that make electrons heavier are left out."], "structure": {"cell": {"a": 10.726, "b": 8.114, "c": 7.215}, "sites": [["Sc", "4c", 0.0025, 0.25, 0.0267], ["Sc", "4c", 0.2204, 0.25, 0.3414], ["Sc", "4c", 0.2936, 0.25, 0.85], ["Sc", "8d", 0.0704, 0.0542, 0.6914], ["As", "8d", 0.1729, 0.5078, 0.0664], ["Se", "4c", 0.4822, 0.25, 0.0852]], "relaxed_in": "r²SCAN", "starting_structure": "a calculated one from the Alexandria database"}, "values": {"plasma_frequency_eV": 1.78, "rms_fermi_velocity_1e5_m_per_s": 1.96, "resistivity_times_mean_free_path_1e-16_ohm_m2": 31.6, "lowest_plasma_frequency_eV": 1.36, "highest_plasma_frequency_eV": 2.31, "resistivity_times_mean_free_path_along_best_axis_1e-16_ohm_m2": 20.3, "resistivity_times_mean_free_path_along_worst_axis_1e-16_ohm_m2": 51.8}, "ground_state": {"method": "r²SCAN", "program": "dft", "energy_above_hull_meV_per_atom": 32, "magnetic_order": "none"}, "notes_on_the_results": {"notes": ["The plasma frequency is 2.31 eV along b, 1.54 along c and 1.36 along a, with a root mean square of 1.78. On their own k-mesh, these sums have 0.62 states per eV and atom at the Fermi level.", "The resistivity times λ is 20.3 × 10⁻¹⁶ Ω m² along b, 38.0 along c and 51.8 along a, with a harmonic mean of 31.6."]}, "run_times": {"this_property": ["r²SCAN single point with band energies, 5 runs (32 atoms, 72 k-points): from 25 s (bands at 30 k-points) to 2.3 min (bands at 320 k-points) on 16 vCPUs (AMD EPYC), summing to 6.4 min.", "BoltzTraP2, band interpolation and Boltzmann transport, 3 runs (32 atoms, 14 bands): from 3 s (30 irreducible k-points) to 4 s (160 irreducible k-points) on 4 vCPUs (AMD EPYC), summing to 10 s.", "Together these used 1.7 vCPU-hours."]}}